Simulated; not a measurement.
{"step": "HCOOH* → CHOH* + O*", "covered_by": "F*, 12 in the cell, or 11.6 a nm²", "face": "Ir(111)", "about": "Part of a network of reactions for the thermal atomic layer deposition of Ir on itself. The slab was cut from the crystal at rev-vdW-DF2's lattice (a = 3.859 Å), and is 11.1 Å thick, with its lowest 67% of atoms held. In rev-vdW-DF2's tests of this slab with Cl, CO and an adatom, a finer k-mesh than the energies' moved an energy of adsorption by up to 0.02 eV (1.0%), a wider cell (where the site was the same) by 0.05 eV (2.3%), and more held layers by 0.06 eV (2.9%), where the percentages are of those energies' mean size.", "method": "Plane-wave PAW DFT in our DFT code. rev-vdW-DF2 made the structures and vibrations, from starts that learned potentials proposed, and r²SCAN+rVV10, optB88-vdW and RPBE are single points on those structures. optB88-vdW is close kin to rev-vdW-DF2, so their agreement shows little. RPBE has no dispersion, so it binds large fragments too weakly, to the slab and to each other. A star marks what is adsorbed. Energies are electronic, with no zero-point energy unless they say so. PET-MAD ran with D3 dispersion. The slab is Ir96, with its lowest 64 atoms held, in a cell of 1.03 nm² by 27.5 Å, with a dipole correction. Its k-mesh is 2×2 shifted for structures and 3×3 shifted for energies, which are extrapolated from a Gaussian smearing of 0.2 eV. Each energy had a search for lower electronic states. rev-vdW-DF2's also tested for a magnet, and the other methods have spin only where it found one. In a bond or a structure the slab's atoms are marked (s) and the layer's (l), and z is from the slab's highest atom under the layer alone. Atoms count as bonded within 1.22 times the sum of their covalent radii plus 0.1 Å, and hollows of different stacking aren't told apart. Wavenumbers are with the slab held still, so by the reduced mass the stretch of a bond to one of its atoms is too low, by up to about half where that atom is much the lighter. The layer is held still too, so the stretch of a heavy atom's bond to one of its light atoms can be several times too low. The layer's copies are spectators, and whatever the equation names is added to them. Every structure has that same count, which stay whole on the slab but are arranged anew, and its energy is taken against the layer alone, as its own search arranged it, which needn't be the lowest way. What is added can squeeze the spectators into the rest of a small cell, which can cost more than on a wide face at this coverage. Only a metal atom that is added, bare or in a complex, may bond to spectators, and not if one of its ligands is their like. Any other bond to one counts as another species, and so as another step. Whether such a layer would form, or last at a process's temperature, isn't tested here. Each reactant and product is at its lowest found, in a cell of its own with the whole layer.", "the_layer_alone_in_rev-vdW-DF2": {"copies_by_their_bonds": {"F to 1 Ir": 12}}, "search": "The learned potential PET-MAD began 18 scans and 40 guesses with the bonds half made, tried tops in 64 further arrangements of the spectators, and refined the lowest. DFT tried 2 of its lowest paths, and a lower one may exist. Moves between sites, of the spectators too, are taken to be faster than the step.", "known_errors": ["Against 15 barriers of small molecules on Ru, Rh, Ir and NiAl, derived from measurements (three are those of functionals that match molecular beams, one of them RPBE), the mean absolute error was 0.41 eV (46% of the mean size) in rev-vdW-DF2, 0.50 (55%) in r²SCAN+rVV10, 0.35 (39%) in optB88-vdW and 0.16 (18%) in RPBE. On average rev-vdW-DF2 put the 7 from the gas 0.56 eV (77%) too low, the 5 splittings on the surface 0.29 eV (31%) too low and the 3 recombinations 0.28 eV (22%) too high. In rev-vdW-DF2, 29 differences between them of over 0.2 eV (0.87 on average) were 58% off, and 86% had the right sign. So rev-vdW-DF2 missed our pass mark (0.2 eV and 25%, with differences under 50% off and 85% right in sign). RPBE met it. Trends between faces are barely tested. No measured case had a halogen, a precursor or a large ligand, or was on Mo or a silicide.", "That check is of clean faces. Among spectators only two values were checked, water's binding among O on Ru and CO's barrier to burning among O on Rh (with 0.44 of a layer, against the measured 0.5), and the mean absolute error was 0.18 eV (20% of the mean size) in rev-vdW-DF2, 0.33 (37%) in r²SCAN+rVV10, 0.18 (21%) in optB88-vdW and 0.27 (30%) in RPBE. These are too few for a pass.", "A lower arrangement may exist. A fragment that is no step's reactant has seldom had such a start.", "Of 161 random states and tops on covered faces, a search twice as long from another seed found one lower by over 0.1 eV for 29 (18%), by 1.12 eV at most, and only a higher one for 25. It found one for 1 of the 2 that had none.", "In 14 random cases with no spin in the narrower cells, VASP's r²SCAN+rVV10 gave the saddles' heights over their two ends within 0.008 eV of this program's on average (1.0% of their mean size), and 0.04 eV at worst."], "outcome": "The top is a saddle that was converged on DFT's forces, with a negative curvature along its mode. DFT relaxations from its two sides gave the structures before and after it. Those could stop at 0.05 eV/Å, so either may be a shelf and no true minimum.", "top_above_the_reactants_eV": {"covered": {"rev-vdW-DF2": 1.78, "r²SCAN+rVV10": 1.89, "optB88-vdW": 1.85, "RPBE": 2.05, "range": "0.27 eV, 14% of their mean size (0.11 eV without RPBE)"}, "clean": {"rev-vdW-DF2": 0.9, "r²SCAN+rVV10": 0.94, "optB88-vdW": 0.92, "RPBE": 1.16}}, "top_above_the_free_molecule_eV": {"covered": {"rev-vdW-DF2": 0.07, "r²SCAN+rVV10": -0.16, "optB88-vdW": 0.05, "RPBE": 1.25, "range": "1.41 eV, 369% of their mean size (0.23 eV without RPBE)", "signs": "differ"}, "clean": {"rev-vdW-DF2": 0.16, "r²SCAN+rVV10": -0.02, "optB88-vdW": 0.17, "RPBE": 1.1}}, "top_above_the_products_eV": {"covered": {"rev-vdW-DF2": 1.42, "r²SCAN+rVV10": 1.51, "optB88-vdW": 1.45, "RPBE": 1.44, "range": "0.09 eV, 6% of their mean size (0.09 eV without RPBE)"}, "clean": {"rev-vdW-DF2": 0.76, "r²SCAN+rVV10": 0.84, "optB88-vdW": 0.76, "RPBE": 0.84}}, "reaction_energy_eV": {"covered": {"rev-vdW-DF2": 0.36, "r²SCAN+rVV10": 0.38, "optB88-vdW": 0.4, "RPBE": 0.61, "range": "0.25 eV, 57% of their mean size (0.04 eV without RPBE)", "signs": "agree"}, "clean": {"rev-vdW-DF2": 0.15, "r²SCAN+rVV10": 0.1, "optB88-vdW": 0.16, "RPBE": 0.32}}, "rise_of_the_top_from_the_clean_face_eV": {"rev-vdW-DF2": -0.09, "r²SCAN+rVV10": -0.14, "optB88-vdW": -0.12, "RPBE": 0.15, "range": "0.29 eV, 232% of their mean size (0.05 eV without RPBE)", "signs": "differ, but only by RPBE's"}, "rates": {"about": "By transition-state theory, at kT/h over the highest in free energy of the top and the two sides, with no tunnelling, diffusion or count of equivalent paths. Where two fragments meet, a constant is per site, and is to be multiplied by both coverages. The adsorbate's atoms vibrate harmonically on a rigid slab, with imaginary modes and those under 50 cm⁻¹ raised to that, which understates the entropy of what is loosely bound. They leave out the layer's own vibrations and the entropy of its arrangements.", "°C": [200, 300, 400], "forward": {"rev-vdW-DF2_zero_point_change_to_the_top_eV": -0.06, "rev-vdW-DF2_prefactor_over_the_top_at_300_°C_per_s": "1.9e+12", "log10_rate_constant_per_s": {"rev-vdW-DF2": [-6.1, -2.9, -0.6], "r²SCAN+rVV10": [-7.3, -3.9, -1.4], "optB88-vdW": [-6.9, -3.5, -1.1], "RPBE": [-9.0, -5.3, -2.6], "range": [2.9, 2.4, 2.0], "range_without_RPBE": [1.2, 1.0, 0.8]}}, "backward": {"rev-vdW-DF2_zero_point_change_to_the_top_eV": 0.01, "rev-vdW-DF2_prefactor_over_the_top_at_300_°C_per_s": "1.2e+13", "log10_rate_constant_per_s": {"rev-vdW-DF2": [-2.3, 0.5, 2.4], "r²SCAN+rVV10": [-3.2, -0.3, 1.8], "optB88-vdW": [-2.5, 0.2, 2.2], "RPBE": [-2.5, 0.3, 2.3], "range": [0.9, 0.8, 0.6], "range_without_RPBE": [0.9, 0.8, 0.6]}}, "from_the_gas": {"about": "Of an ideal gas that is trapped at every collision, and then either leaves or takes this step, on 15 sites a nm². It assumes a free way to where the path begins, which may be a ready hole in the layer, so the real chance may be orders of magnitude lower.", "collisions_per_site_and_s_at_10_Pa": [12000.0, 11000.0, 10000.0], "log10_chance_per_collision_if_the_way_in_is_free": {"rev-vdW-DF2": [-6.0, -5.7, -5.5], "r²SCAN+rVV10": [-3.4, -3.6, -3.7], "optB88-vdW": [-5.7, -5.5, -5.3], "RPBE": [-18.5, -16.0, -14.3], "range": [15.1, 12.4, 10.6], "range_without_RPBE": [2.6, 2.1, 1.8]}}}, "in_rev-vdW-DF2": {"apart": {"HCOOH*": "O to 1 Ir", "CHOH*": "C to 1 Ir", "O*": "O to 3 Ir"}, "along_the_path": {"before": {"eV_against_the_top_on_the_structures_mesh": -1.38, "parting_O1–C2_Å": 1.24, "bonded": "O to 1 Ir"}, "top": {"eV_against_the_top_on_the_structures_mesh": 0.0, "parting_O1–C2_Å": 1.91, "bonded": "O to 2 Ir; C to 1 Ir"}, "after": {"eV_against_the_top_on_the_structures_mesh": -0.83, "parting_O1–C2_Å": 2.99, "bonded": "O to 3 Ir; C to 1 Ir"}}, "at_the_top": {"bonds_to_the_slab_Å": {"O1–Ir(s)": [2.05, 2.06], "C2–Ir(s)": [2.05]}, "own_bonds_Å": {"C2–H3": 1.1, "C2–O4": 1.3, "O4–H5": 0.98}, "bader_charge_e": -0.29, "bader_charges_e": {"O1": -0.71, "C2": 0.69, "H3": 0.18, "O4": -1.06, "H5": 0.6}, "work_function_eV": {"the_layer_alone": 8.29, "with_it": 7.25}, "wavenumbers_cm-1": "351i 127 201 258 279 389 460 528 542 967 1150 1324 1385 2973 3568", "to_the_nearest_spectators_Å": ["H3–F(l) 1.85", "O4–F(l) 2.43", "O4–F(l) 2.97"], "structure_Å": "O1 0.00 0.00 1.55; C2 1.67 -0.79 2.02; H3 2.10 0.16 2.38; O4 1.43 -1.70 2.92; H5 1.48 -1.35 3.83; Ir(s) 0.71 1.09 -0.04; Ir(s) -0.60 -1.19 -0.02; Ir(s) 2.08 -1.22 0.06; F(l) 3.54 1.21 1.90; F(l) 0.69 -3.77 1.87; F(l) 3.46 -3.61 1.90"}}, "doubts": ["The barrier to getting through the layer from the gas has no estimate here, and may be what limits this step."], "run_times": ["a search for a fragment's layers with the learned potential PET-MAD (118 atoms): 2,085 s on 16 vCPUs (AMD EPYC).", "anneals by molecular dynamics, and relaxations with a learned potential, and not DFT (108 atoms): 127 s on one shared H100.", "relaxations with a learned potential, and not DFT (108 atoms): 1 s on one shared H100.", "rev-vdW-DF2 relaxation of a slab in our DFT code, 4 runs (108 atoms): 71 to 156 s each on 16 vCPUs (AMD EPYC).", "rev-vdW-DF2 single point on a slab in our DFT code, with a search for lower electronic states, 3 runs (108 to 113 atoms): 63 to 667 s each on 16 vCPUs (AMD EPYC).", "a search for a fragment's poses with the learned potential PET-MAD (101 atoms): 772 s on 16 vCPUs (AMD EPYC).", "a search for a step's saddles with the learned potential PET-MAD, 2 runs (101 to 113 atoms): 635 to 2,792 s each on 16 vCPUs (AMD EPYC).", "a search for a fragment's poses among spectators with the learned potential PET-MAD (113 atoms): 661 s on 16 vCPUs (Intel Xeon).", "rev-vdW-DF2 search for a saddle and its ends in our DFT code, with the learned potential PET-MAD choosing the steps (113 atoms): 1,608 s on 16 vCPUs (AMD EPYC).", "r²SCAN+rVV10 single point on a slab in our DFT code, with a search for lower electronic states, 2 runs (108 to 113 atoms): 305 to 343 s each on 16 vCPUs (AMD EPYC).", "optB88-vdW single point on a slab in our DFT code, with a search for lower electronic states, 2 runs (108 to 113 atoms): 67 to 226 s each on 16 vCPUs (AMD EPYC, Intel Xeon).", "RPBE single point on a slab in our DFT code, with a search for lower electronic states, 2 runs (108 to 113 atoms): 52 to 136 s each on 16 vCPUs (AMD EPYC, Intel Xeon).", "rev-vdW-DF2 force constants of an adsorbate by finite differences in our DFT code (113 atoms): 1,257 s on 16 vCPUs (Intel Xeon)."]}